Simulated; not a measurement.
{"material": "amorphous Ge₃₀In₁₉Te₃₆S₁₅", "family": "selector and phase-change alloys", "design": {"base": "Te", "second": "S", "second_percent": 15, "third": "In", "third_percent": 19, "fourth": "Ge", "fourth_percent": 30}, "nominal_atomic_percent": {"Ge": 30.0, "In": 19.0, "S": 15.0, "Te": 36.0}, "method": "One cell of this glass, which learned potentials quenched from the melt and DFT then relaxed. One cell's values scatter about the glass's. The melts were cooled under a load, which was chosen to bring six trial glasses near their measured densities. So fast a quench leaves more disorder than a real glass has, and the composition may really crystallise or unmix. The cells were relaxed in r²SCAN+rVV10 at one k-point, without spin, first by VASP and then more tightly by our DFT code, which moved this cell's atoms by up to 0.48 Å. The density, the neighbours, the spectrum and HSE06's levels are our DFT code's, of the cells as it left them. The moduli, the formation energy and any dielectric constant are VASP's, of the cells as VASP had left them. A cell counts as relaxed if no force is over 0.15 eV/Å. A learned potential proposes how the ions follow a strain or a field, and directions in which it slides are pinned. That can leave one cell's modulus a fifth too high. The moduli are Voigt's averages, an upper bound. Neighbours are counted within 0.4 Å of the sum of their covalent radii but not across four-membered rings, and their means are over the atoms. The mean bond length averages each kind of bond's median. The formation energy is from the elements' crystals and molecules, whose runs had their own cutoff and k-meshes, with no correction. The electrons' responses are plain r²SCAN's. The spectrum is our DFT code's, of independent electrons on a 2×2×2 mesh, with the empty bands raised by HSE06's shift. Tauc's line is fitted where α is 100,000 to 400,000 per cm. The index is at 1550 nm, from that spectrum alone. The index leaves out the defects' absorption, below the Tauc gap or under 0.25 eV in r²SCAN. A nearly gapless cell's index can be a fifth from the others'. In plain r²SCAN this cell's gap is 0.31 eV at Γ, but 0.08 eV on the spectrum's mesh, so a gap at Γ overstates its band gap.", "check_against_measurements": {"summary": "Against measurements on chalcogenide films and glasses, this method's mean error, and its root-mean-square error in a change, were: density 3% low and 4% (32 cases, and 1 with no value); Young's modulus 14% low and 20% (32 cases); index 7% high and 11% (18 cases); dielectric constant κ 4% high and 24% (8 cases, and 2 with no value); Tauc gap 22% low and 29% (27 cases). Over amorphous materials of all sorts, they were 1% high and 2% for 50 bond lengths, and 1% high and 13% for 53 coordination numbers. Between like materials the Tauc gap did no better than predicting no change. There were too few cases to judge dielectric constant κ. No formation energy or thermal conductivity was compared. The check didn't have our DFT code's relaxation, spectra and levels, so the errors with those are untested.", "properties": {"density": {"bar": "met", "least_change_taken_as_resolved": "10%"}, "Young's modulus": {"bar": "missed, with an error in a change of 20%, against a bar of 13% and 44% for predicting no change", "least_change_taken_as_resolved": "22%"}, "refractive index": {"bar": "missed, with an error in a change of 11%, against a bar of 3.5% and 22% for predicting no change", "least_change_taken_as_resolved": "13%"}, "mean bond length": {"bar": "missed, with an error in a change of 2.7% among films, against a bar of 2% and 22% for predicting no change", "least_change_taken_as_resolved": "4%"}, "mean coordination number": {"bar": "missed, with an error in a change of 13% (15% among films), against a bar of 10% and 69% for predicting no change", "least_change_taken_as_resolved": "17%"}}, "failed": {"Tauc gap, between like materials": "an error in a change of 29%, against a bar of 9% and 24% for predicting no change"}}, "atoms_in_the_cell": {"Ge": 29, "In": 18, "S": 15, "Te": 35}, "density_g_per_cm3": 5.44, "youngs_modulus_gpa": null, "mean_coordination": 3.34, "mean_bond_length_angstrom": 2.715, "formation_energy_ev_per_atom": -0.162, "refractive_index": 4.338, "bulk_modulus_gpa": null, "shear_modulus_gpa": null, "hse06_gap_between_levels_at_gamma_ev": 0.427, "failures": ["It gave no response to a field. As VASP had left it, its gap in r²SCAN is under 0.25 eV, which is too narrow for a finite field."], "structure_from_the_learned_potential": {"cubic_cell_side_angstrom": 14.061, "positions_angstrom": {"Ge": [[9.087, 1.756, 11.038], [6.908, 9.398, 11.013], [9.802, 9.976, 4.172], [4.095, 8.847, 11.929], [11.435, 7.437, 9.726], [12.902, 5.997, 3.084], [5.683, 9.154, 0.089], [5.817, 8.521, 4.817], [4.182, 0.562, 13.892], [0.326, 5.83, 8.4], [3.08, 7.712, 9.506], [10.654, 10.813, 10.901], [6.47, 4.094, 5.339], [1.989, 11.691, 1.437], [11.571, 12.092, 8.879], [8.415, 10.678, 7.693], [7.609, 5.698, 1.864], [12.722, 13.246, 0.308], [6.437, 13.932, 6.813], [9.437, 13.47, 4.266], [6.755, 6.923, 10.285], [2.921, 12.418, 13.262], [4.176, 3.929, 9.142], [0.667, 2.018, 7.608], [11.147, 2.858, 9.619], [13.823, 13.16, 8.541], [10.379, 2.579, 1.296], [3.176, 1.861, 7.871], [5.454, 2.84, 11.062]], "In": [[6.135, 12.297, 2.279], [3.027, 6.036, 4.2], [6.949, 12.419, 11.747], [5.827, 12.826, 9.175], [9.656, 7.023, 4.908], [2.021, 11.629, 9.278], [10.281, 0.66, 6.54], [0.492, 2.695, 1.335], [6.087, 2.11, 3.265], [3.948, 4.358, 1.233], [1.497, 7.546, 1.016], [2.976, 11.722, 5.626], [7.986, 4.04, 7.718], [9.585, 10.163, 0.479], [8.746, 4.136, 12.247], [0.2, 9.815, 12.276], [0.089, 8.447, 5.858], [12.34, 4.238, 5.37]], "S": [[3.567, 11.095, 11.454], [6.371, 3.757, 1.213], [0.669, 7.271, 3.647], [7.667, 8.607, 13.031], [5.737, 11.526, 13.891], [7.775, 1.537, 6.217], [9.023, 9.57, 9.87], [9.935, 13.64, 8.791], [5.639, 6.176, 4.377], [10.728, 3.123, 7.31], [0.503, 4.077, 6.712], [2.033, 8.042, 12.629], [7.26, 2.305, 9.617], [4.381, 0.321, 2.079], [3.743, 6.81, 1.74]], "Te": [[2.73, 2.745, 13.3], [2.564, 3.354, 3.507], [3.752, 10.63, 3.093], [0.39, 12.716, 12.186], [0.013, 9.979, 1.238], [8.828, 4.422, 4.032], [12.319, 1.801, 13.542], [8.232, 0.324, 2.09], [12.577, 5.037, 10.45], [13.696, 5.481, 0.565], [10.971, 10.515, 6.896], [11.574, 8.729, 12.342], [6.683, 0.966, 13.042], [11.116, 11.913, 2.995], [9.689, 12.565, 12.577], [0.625, 13.801, 2.19], [5.382, 6.111, 8.177], [6.045, 5.306, 12.253], [3.473, 0.32, 9.963], [7.282, 12.024, 5.174], [2.189, 5.199, 10.333], [0.209, 11.188, 5.644], [7.775, 8.185, 6.692], [12.216, 2.239, 3.359], [4.023, 0.435, 5.68], [13.546, 1.509, 9.934], [4.392, 10.626, 7.854], [11.896, 6.785, 6.682], [0.482, 9.15, 9.436], [7.416, 9.392, 2.649], [13.348, 0.323, 6.158], [9.98, 5.215, 0.447], [11.014, 7.942, 2.586], [2.526, 7.385, 6.686], [9.167, 5.912, 9.889]]}}, "structure_relaxed_by_dft": {"cubic_cell_side_angstrom": 14.068, "positions_angstrom": {"Ge": [[8.761, 1.693, 11.057], [6.964, 9.454, 11.027], [9.595, 10.013, 4.151], [4.033, 9.129, 11.789], [11.456, 7.358, 9.821], [12.513, 5.757, 2.736], [5.679, 9.151, 14.041], [5.623, 8.336, 4.957], [4.025, 0.511, 13.691], [0.289, 6.009, 8.79], [3.158, 8.061, 9.512], [10.72, 10.785, 10.868], [6.516, 3.304, 5.468], [1.826, 11.572, 1.395], [11.87, 12.062, 8.894], [8.37, 10.7, 7.647], [7.403, 5.631, 2.044], [12.633, 13.235, 0.491], [6.304, 13.875, 6.589], [9.151, 13.615, 4.15], [6.76, 6.91, 10.461], [2.539, 12.546, 13.221], [3.858, 4.183, 9.385], [1.238, 2.185, 7.686], [11.238, 2.06, 9.652], [0.075, 13.16, 8.509], [10.346, 2.558, 1.819], [3.757, 2.212, 7.675], [5.403, 2.952, 11.013]], "In": [[5.975, 12.254, 2.187], [3.173, 5.965, 4.039], [6.892, 12.421, 11.681], [5.975, 13.008, 9.061], [9.544, 6.867, 4.807], [2.259, 11.739, 9.217], [10.942, 0.386, 6.268], [0.506, 2.792, 1.399], [5.804, 1.929, 3.136], [3.86, 4.292, 1.073], [1.249, 7.511, 1.16], [3.022, 11.519, 5.524], [8.095, 4.319, 7.696], [9.466, 10.248, 0.515], [8.843, 4.02, 12.361], [0.113, 9.815, 12.332], [0.219, 8.248, 5.598], [12.442, 4.153, 6.143]], "S": [[3.572, 11.447, 11.444], [6.254, 3.683, 1.237], [0.455, 6.741, 3.567], [7.804, 8.712, 13.029], [5.694, 11.511, 13.813], [7.814, 1.377, 6.086], [9.059, 9.64, 9.777], [10.47, 13.839, 8.84], [5.729, 6.144, 4.397], [10.776, 2.842, 7.436], [0.713, 4.29, 7.027], [2.279, 8.962, 13.283], [7.139, 2.467, 9.55], [4.18, 0.234, 1.881], [3.609, 6.711, 1.583]], "Te": [[2.526, 2.706, 13.252], [2.691, 3.237, 3.485], [3.677, 10.454, 2.921], [0.044, 12.688, 12.172], [13.805, 9.976, 1.375], [8.726, 4.228, 4.061], [12.231, 1.805, 13.902], [7.962, 0.32, 1.846], [12.547, 4.929, 10.442], [13.662, 5.445, 0.269], [10.961, 10.799, 6.749], [11.513, 8.709, 12.398], [6.605, 1.037, 12.859], [10.791, 11.925, 2.744], [9.663, 12.505, 12.585], [0.6, 13.8, 2.191], [5.424, 6.051, 8.34], [6.166, 5.288, 12.449], [3.65, 0.504, 9.75], [7.121, 11.927, 5.028], [2.236, 5.775, 10.768], [0.244, 11.027, 5.68], [7.815, 8.151, 6.696], [12.505, 2.764, 3.658], [3.909, 0.153, 5.474], [14.041, 1.447, 9.911], [4.561, 10.657, 7.846], [11.839, 6.886, 6.572], [0.637, 9.306, 9.543], [7.36, 9.495, 2.497], [14.043, 0.389, 6.136], [9.905, 5.034, 0.653], [10.848, 8.087, 2.553], [2.792, 7.45, 6.359], [9.206, 5.915, 10.134]]}}, "structure_as_vasp_had_left_it": {"cubic_cell_side_angstrom": 14.079, "positions_angstrom": {"Ge": [[8.746, 1.634, 11.01], [6.99, 9.437, 11.078], [9.665, 9.971, 4.137], [4.071, 9.104, 11.768], [11.333, 7.393, 9.729], [12.549, 5.71, 2.634], [5.688, 9.102, 14.079], [5.673, 8.377, 4.965], [4.086, 0.458, 13.756], [0.284, 6.065, 8.67], [3.153, 8.095, 9.479], [10.735, 10.792, 10.881], [6.502, 3.389, 5.472], [1.852, 11.575, 1.427], [11.741, 12.073, 8.875], [8.412, 10.707, 7.671], [7.447, 5.631, 2.06], [12.679, 13.235, 0.466], [6.315, 13.91, 6.644], [9.305, 13.588, 4.193], [6.728, 6.911, 10.453], [2.667, 12.475, 13.265], [3.813, 4.192, 9.411], [1.134, 2.173, 7.673], [11.291, 2.539, 9.712], [14.022, 13.176, 8.559], [10.367, 2.563, 1.776], [3.671, 2.213, 7.675], [5.276, 2.995, 11.126]], "In": [[6.04, 12.232, 2.235], [3.217, 5.981, 4.023], [6.913, 12.378, 11.718], [5.992, 13.055, 9.132], [9.53, 6.898, 4.825], [2.249, 11.834, 9.199], [10.734, 0.441, 6.464], [0.553, 2.771, 1.298], [5.846, 1.919, 3.189], [3.905, 4.25, 1.088], [1.272, 7.489, 1.119], [3.043, 11.509, 5.549], [7.966, 4.3, 7.778], [9.528, 10.19, 0.523], [8.725, 3.923, 12.438], [0.159, 9.848, 12.289], [0.227, 8.298, 5.497], [12.433, 4.199, 6.024]], "S": [[3.631, 11.427, 11.429], [6.331, 3.661, 1.245], [0.465, 6.684, 3.522], [7.823, 8.66, 13.065], [5.696, 11.469, 13.861], [7.78, 1.449, 6.167], [9.1, 9.593, 9.814], [10.235, 13.732, 8.876], [5.792, 6.186, 4.369], [10.754, 2.949, 7.432], [0.699, 4.3, 6.984], [2.316, 8.964, 13.266], [7.024, 2.465, 9.636], [4.224, 0.202, 1.931], [3.649, 6.704, 1.556]], "Te": [[2.639, 2.65, 13.207], [2.737, 3.248, 3.51], [3.702, 10.436, 2.945], [0.171, 12.736, 12.207], [13.843, 9.968, 1.347], [8.763, 4.236, 4.105], [12.199, 1.78, 13.847], [8.063, 0.293, 1.925], [12.568, 4.962, 10.403], [13.707, 5.441, 0.167], [10.995, 10.709, 6.746], [11.58, 8.695, 12.329], [6.656, 0.943, 12.969], [10.899, 11.928, 2.816], [9.701, 12.497, 12.619], [0.642, 13.823, 2.171], [5.345, 6.083, 8.342], [6.108, 5.33, 12.477], [3.6, 0.491, 9.765], [7.254, 11.986, 5.109], [2.15, 5.828, 10.724], [0.248, 11.089, 5.674], [7.825, 8.152, 6.755], [12.553, 2.767, 3.58], [3.937, 0.142, 5.475], [13.949, 1.501, 9.93], [4.594, 10.678, 7.873], [11.869, 6.928, 6.533], [0.632, 9.377, 9.49], [7.382, 9.51, 2.525], [13.822, 0.387, 6.17], [9.944, 5.042, 0.616], [10.845, 8.055, 2.514], [2.806, 7.532, 6.307], [9.166, 5.866, 10.193]]}}, "notes_on_the_results": {"why_null": "Values of youngs_modulus_gpa, bulk_modulus_gpa and shear_modulus_gpa that aren't known to be sound are left out."}, "run_times": ["melt and quench on a learned NEP in LAMMPS, and an anneal on PET-MAD-S 1.6, 6 runs (97 to 103 atoms): 992 to 1,169 s each on 4 vCPUs (AMD EPYC).", "r²SCAN+rVV10 relaxation in our DFT code, 6 runs (97 to 103 atoms): 82 to 356 s each on 8 vCPUs (AMD EPYC, Intel Xeon).", "r²SCAN optical spectrum and HSE06 levels in our DFT code, 6 runs (97 to 103 atoms): 95 to 176 s each on 16 vCPUs (AMD EPYC)."]}